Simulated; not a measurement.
{"material": "amorphous SiO₂/largely crystalline HfO₂ with an oxide layer of 75% Ge and 25% Sc", "family": "dipole layers between amorphous silica and largely crystalline hafnia", "design": {"dopant": "Ge", "codopant": "Sc", "share": 25}, "added_cations_1e14_per_cm2": {"Ge": 5.44, "Sc": 1.81}, "method": "Learned potentials made this structure. NEP89 quenched the two films, and PET-MAD relaxed them, and then, with every mass set to 25 u, melted the middle of the stack at 5000 K, held it at 3200 K for 4.5 ps, cooled it to 1400 K in 9 ps and then to 100 K, and relaxed it. r²SCAN at 500 eV (PAW, Γ point, dipole correction) then relaxed it for up to 12 steps, towards 0.12 eV/Å. Atoms tagged 0 stayed where the potentials put them, and those tagged 2 moved as one body. The undoped stacks' and crystalline oxides' values were calculated beforehand in the DFT code, with the same PAW files. A threshold shift is the vacuum step of a blank, which is the same stack with a layer of HfO₂, less this stack's.", "check_against_measurements": "This method missed its check: for six elements, differences between mean shifts were 0.32 V off, where 0.25 was allowed and predicting no change gives 0.44. That supports a large change's direction, and not its size. The other quantities are unchecked. No measured shift was compared for Ge. Measured with Sc alone, in other stacks: −0.05 V for a whole film of its oxide, with fixed charge taken out (Adachi et al., ECS Transactions 11(4), 157, 2007).", "limits": "There is no silicon channel, gate metal or fixed charge, and the layer was put at the interface by hand. The potentials have no explicit long-range electrostatics. PET-MAD's energies favour large dipoles more than r²SCAN's do, so it probably exaggerates differences between layers. The slab's free faces can set its gap. The melt's height is fixed by an assumed volume for each oxide, which the added thickness mostly repeats.", "note": "This is one small glass. Its step scatters from glass to glass by 0.6 to 1.2 V, depending on the layer, so only the mean of many is a prediction. A state's shares are as the DFT code divides it among the atoms, and another division would give other shares.", "zero_of_the_shifts": "The blank only adds HfO₂ to HfO₂, which should shift nothing, yet its vacuum step lies 0.26 ± 0.05 V from that of the stack with no layer, for an unknown cause. So the zero of these shifts is unsure by about that much, and those from the blank were mostly more negative than the measured ones. This layer's mean shift is negative from the blank and positive from the stack with no layer, so the calculation doesn't show which way it moves a threshold.", "threshold_shift_of_all_cells_V": {"mean": -0.176, "standard_error": 0.079, "cells": 125, "mean_from_the_stack_with_no_layer": 0.093}, "r2SCAN": {"vacuum_step_hafnia_less_silica_eV": -2.159, "slab_gap_eV": 3.973, "highest_filled_state_shares": {"O": 0.94, "Si": 0.0, "Hf": 0.05, "Ge": 0.0, "Sc": 0.0}, "lowest_empty_state_shares": {"O": 0.4, "Si": 0.0, "Hf": 0.52, "Ge": 0.07, "Sc": 0.01}, "threshold_shift_V": 1.412, "largest_force_left_eV_per_angstrom": 0.074, "dopants": {"Ge": {"effective_coordination_number": 4.53, "oxygen_bond_angstrom": 1.803, "share_of_its_oxygens_on_Si": 0.2, "share_of_its_oxygens_on_Hf": 0.72}, "Sc": {"effective_coordination_number": 5.07, "oxygen_bond_angstrom": 2.052, "share_of_its_oxygens_on_Si": 0.18, "share_of_its_oxygens_on_Hf": 0.73}}, "Si_O_Si_bridges": 42, "oxygens_on_one_Si": 12, "O_O_bonds": 0}, "structure_from_the_learned_potentials": {"cell_angstrom": [10.5, 10.5, 29.0], "elements": "O Si Si O Si Si O O O O O O O O Si Si O Si O O Si O Si O O O O O O O O O Si Si Si Si O Si O O O O O O O O O Si Si Si O O Si O Si Si Si O O Si O Si O O O O O O O O Si O O O O Hf O Hf Hf O O Hf O O Hf O O O O O O O O O Hf O O O O Hf Hf O Hf Hf Hf O O Hf O Hf O O Hf Hf Hf O Hf O Hf Hf O Hf O O O O O O O O O O O O Hf O O Hf O O Hf Hf O O O O Ge O Ge O Ge O O Ge O Sc O O O O O Ge Sc Ge O O O", "tags": "00111101010010011110101010000111100000111001111110000100010111100000100121211221211121122222111212121221122221222221121211111112212111122221121211111111111111111111111", "positions_angstrom": [[3.792, 8.636, 7.685], [7.759, 6.128, 5.952], [9.761, 1.201, 9.492], [2.775, 8.06, 14.649], [10.425, 8.823, 8.959], [1.577, 10.329, 10.841], [2.529, 9.743, 5.756], [4.254, 4.939, 9.875], [0.84, 8.974, 7.559], [9.656, 7.391, 9.001], [9.82, 1.981, 8.087], [0.315, 0.647, 6.067], [0.908, 8.971, 10.262], [5.934, 2.507, 5.661], [5.158, 8.145, 8.426], [1.619, 1.158, 13.557], [6.279, 2.911, 14.327], [3.191, 1.231, 9.105], [0.009, 1.364, 13.613], [5.305, 6.587, 8.044], [8.914, 3.767, 10.931], [7.894, 6.068, 7.563], [5.415, 4.064, 13.595], [7.062, 10.428, 5.615], [5.906, 2.768, 10.022], [6.581, 5.103, 5.503], [7.075, 1.338, 7.813], [5.059, 8.904, 5.378], [7.426, 7.683, 5.543], [4.932, 8.189, 10.011], [1.787, 10.448, 12.439], [2.392, 2.544, 13.422], [7.345, 5.696, 12.384], [0.003, 4.905, 6.09], [1.467, 10.311, 6.84], [2.9, 5.617, 5.885], [6.392, 8.9, 7.683], [5.436, 4.038, 5.969], [4.743, 3.771, 12.161], [3.919, 6.988, 12.282], [6.48, 0.178, 10.063], [0.161, 3.307, 5.937], [8.515, 2.015, 5.764], [6.417, 5.397, 13.744], [1.946, 5.351, 14.035], [8.824, 2.208, 10.41], [3.235, 2.583, 10.07], [6.434, 1.302, 14.249], [6.084, 1.426, 9.097], [7.073, 1.446, 6.195], [10.377, 5.223, 7.689], [4.625, 1.343, 8.393], [3.629, 8.592, 6.049], [8.818, 4.858, 9.723], [6.535, 8.962, 6.044], [9.963, 1.967, 6.467], [4.356, 5.309, 8.308], [10.221, 4.107, 11.817], [9.2, 5.596, 5.369], [4.53, 3.478, 10.556], [3.038, 0.013, 10.163], [5.199, 7.606, 11.504], [9.408, 10.132, 9.103], [1.372, 5.433, 5.417], [4.016, 4.548, 5.298], [2.956, 5.472, 7.51], [5.168, 4.098, 7.584], [2.117, 0.875, 7.914], [7.851, 0.76, 14.772], [3.246, 7.139, 5.477], [9.157, 5.873, 8.542], [6.158, 1.021, 12.685], [4.29, 7.423, 23.702], [9.706, 5.064, 14.961], [0.792, 10.237, 23.658], [6.241, 0.024, 19.594], [4.198, 9.506, 19.867], [0.792, 3.617, 22.168], [4.292, 8.869, 22.18], [5.26, 1.448, 18.237], [6.044, 5.032, 21.686], [0.741, 2.585, 18.336], [1.001, 7.128, 12.525], [7.961, 3.891, 20.057], [4.291, 3.616, 22.17], [7.83, 1.098, 19.605], [3.803, 2.489, 16.487], [6.044, 10.282, 21.696], [0.791, 4.982, 23.643], [7.79, 10.236, 23.657], [7.794, 4.983, 23.643], [2.542, 5.031, 21.687], [9.34, 8.837, 18.127], [0.645, 1.088, 10.348], [9.329, 10.366, 13.892], [7.789, 2.179, 23.698], [6.35, 6.462, 11.367], [7.789, 7.423, 23.701], [4.41, 4.564, 14.772], [6.041, 6.278, 23.273], [2.212, 5.446, 19.669], [4.29, 2.177, 23.701], [0.792, 8.87, 22.183], [10.43, 5.558, 13.153], [5.762, 5.618, 16.119], [2.542, 2.502, 21.885], [9.542, 7.756, 21.891], [7.792, 8.87, 22.181], [9.54, 10.282, 21.701], [4.377, 8.141, 18.13], [6.041, 7.756, 21.89], [2.541, 10.283, 21.698], [9.541, 6.277, 23.273], [9.54, 1.035, 23.282], [2.541, 6.278, 23.273], [8.443, 9.924, 12.161], [7.636, 7.816, 18.314], [0.792, 2.179, 23.697], [9.506, 0.052, 19.425], [6.041, 1.031, 23.279], [2.77, 7.188, 18.954], [1.778, 9.324, 15.749], [5.7, 6.872, 19.094], [4.495, 6.944, 16.549], [0.689, 1.145, 19.955], [6.193, 9.253, 17.989], [2.155, 0.564, 14.985], [9.541, 2.504, 21.887], [4.296, 10.235, 23.654], [0.633, 3.841, 20.046], [4.293, 4.982, 23.643], [0.68, 6.556, 16.893], [3.781, 9.822, 16.953], [0.748, 9.092, 20.115], [6.3, 5.013, 19.546], [9.542, 5.031, 21.685], [6.04, 2.503, 21.886], [7.79, 3.618, 22.168], [2.542, 7.757, 21.89], [2.71, 1.78, 18.707], [2.254, 10.425, 19.559], [2.541, 1.033, 23.28], [7.686, 9.06, 20.084], [0.792, 7.423, 23.702], [1.564, 9.49, 17.791], [5.833, 8.863, 12.302], [0.014, 5.011, 16.48], [9.772, 4.311, 17.998], [9.494, 4.982, 19.737], [5.563, 4.324, 17.704], [4.527, 0.863, 16.661], [8.692, 6.464, 12.705], [7.324, 6.627, 16.706], [2.515, 6.94, 13.362], [8.165, 6.198, 19.426], [2.586, 3.639, 15.011], [4.526, 3.811, 19.96], [2.708, 4.286, 18.189], [0.364, 6.234, 19.686], [7.617, 4.166, 11.857], [9.965, 1.246, 17.83], [6.783, 10.215, 11.719], [0.588, 7.843, 18.435], [4.063, 3.055, 18.277], [1.036, 3.531, 16.354], [5.329, 0.578, 15.17], [10.46, 9.218, 15.009]]}, "structure_after_r2SCAN": {"cell_angstrom": [10.5, 10.5, 29.0], "elements": "O Si Si O Si Si O O O O O O O O Si Si O Si O O Si O Si O O O O O O O O O Si Si Si Si O Si O O O O O O O O O Si Si Si O O Si O Si Si Si O O Si O Si O O O O O O O O Si O O O O Hf O Hf Hf O O Hf O O Hf O O O O O O O O O Hf O O O O Hf Hf O Hf Hf Hf O O Hf O Hf O O Hf Hf Hf O Hf O Hf Hf O Hf O O O O O O O O O O O O Hf O O Hf O O Hf Hf O O O O Ge O Ge O Ge O O Ge O Sc O O O O O Ge Sc Ge O O O", "tags": "00111101010010011110101010000111100000111001111110000100010111100000100121211221211121122222111212121221122221222221121211111112212111122221121211111111111111111111111", "positions_angstrom": [[3.792, 8.636, 7.685], [7.759, 6.128, 5.952], [9.746, 1.184, 9.482], [2.579, 8.004, 14.506], [10.421, 8.811, 8.946], [1.579, 10.31, 10.803], [2.529, 9.743, 5.756], [4.237, 4.928, 9.865], [0.84, 8.974, 7.559], [9.652, 7.383, 9.006], [9.82, 1.981, 8.087], [0.315, 0.647, 6.067], [0.922, 8.951, 10.231], [5.934, 2.507, 5.661], [5.158, 8.145, 8.426], [1.508, 1.103, 13.478], [6.12, 2.863, 14.325], [3.189, 1.222, 9.087], [-0.104, 1.273, 13.454], [5.305, 6.587, 8.044], [8.826, 3.739, 10.889], [7.894, 6.068, 7.563], [5.252, 3.98, 13.547], [7.062, 10.428, 5.615], [5.884, 2.75, 10.016], [6.581, 5.103, 5.503], [7.075, 1.338, 7.813], [5.059, 8.904, 5.378], [7.426, 7.683, 5.543], [4.882, 8.2, 10.0], [1.788, 10.391, 12.401], [2.267, 2.5, 13.361], [7.192, 5.648, 12.365], [0.003, 4.905, 6.09], [1.467, 10.311, 6.84], [2.9, 5.617, 5.885], [6.392, 8.9, 7.683], [5.436, 4.038, 5.969], [4.625, 3.683, 12.115], [3.762, 6.94, 12.196], [6.437, 0.143, 10.041], [0.161, 3.307, 5.937], [8.515, 2.015, 5.764], [6.233, 5.321, 13.699], [1.746, 5.32, 13.98], [8.774, 2.174, 10.385], [3.186, 2.585, 10.017], [6.333, 1.264, 14.216], [6.078, 1.413, 9.09], [7.073, 1.446, 6.195], [10.377, 5.223, 7.689], [4.625, 1.343, 8.393], [3.629, 8.592, 6.049], [8.763, 4.845, 9.698], [6.535, 8.962, 6.044], [9.963, 1.967, 6.467], [4.356, 5.309, 8.308], [10.132, 4.069, 11.775], [9.2, 5.596, 5.369], [4.488, 3.452, 10.506], [3.049, 0.014, 10.154], [5.071, 7.577, 11.483], [9.402, 10.116, 9.095], [1.372, 5.433, 5.417], [4.016, 4.548, 5.298], [2.956, 5.472, 7.51], [5.168, 4.098, 7.584], [2.117, 0.875, 7.914], [7.773, 0.778, 14.718], [3.246, 7.139, 5.477], [9.157, 5.873, 8.542], [6.056, 0.991, 12.65], [3.895, 7.236, 23.544], [9.44, 4.891, 14.809], [0.397, 10.051, 23.499], [5.885, -0.145, 19.444], [3.826, 9.338, 19.728], [0.397, 3.431, 22.009], [3.897, 8.682, 22.022], [4.909, 1.301, 18.136], [5.649, 4.846, 21.527], [0.354, 2.361, 18.155], [0.837, 7.066, 12.384], [7.573, 3.718, 19.902], [3.896, 3.43, 22.011], [7.485, 0.906, 19.441], [3.545, 2.355, 16.34], [5.649, 10.096, 21.537], [0.396, 4.796, 23.484], [7.394, 10.05, 23.498], [7.399, 4.797, 23.484], [2.147, 4.845, 21.528], [9.025, 8.615, 17.996], [0.631, 1.066, 10.337], [9.196, 10.316, 13.827], [7.394, 1.992, 23.54], [6.211, 6.427, 11.356], [7.394, 7.237, 23.543], [4.19, 4.46, 14.675], [5.646, 6.092, 23.114], [1.855, 5.211, 19.495], [3.895, 1.99, 23.542], [0.397, 8.684, 22.024], [10.245, 5.527, 13.079], [5.455, 5.496, 16.032], [2.147, 2.316, 21.727], [9.147, 7.57, 21.732], [7.396, 8.684, 22.023], [9.145, 10.096, 21.542], [3.995, 7.992, 17.993], [5.646, 7.569, 21.731], [2.146, 10.097, 21.54], [9.146, 6.091, 23.114], [9.145, 0.849, 23.123], [2.146, 6.092, 23.114], [8.297, 9.827, 12.134], [7.284, 7.65, 18.15], [0.396, 1.993, 23.539], [9.142, -0.167, 19.272], [5.646, 0.845, 23.121], [2.453, 6.953, 18.868], [1.612, 9.247, 15.626], [5.361, 6.729, 18.933], [4.15, 6.794, 16.431], [0.305, 0.96, 19.801], [5.842, 9.088, 17.853], [1.976, 0.519, 14.933], [9.146, 2.317, 21.728], [3.9, 10.048, 23.496], [0.257, 3.634, 19.875], [3.898, 4.796, 23.484], [0.394, 6.279, 16.808], [3.551, 9.696, 16.749], [0.384, 8.915, 19.952], [5.93, 4.867, 19.412], [9.147, 4.845, 21.527], [5.645, 2.317, 21.728], [7.395, 3.432, 22.01], [2.147, 7.571, 21.732], [2.338, 1.598, 18.523], [1.893, 10.26, 19.43], [2.146, 0.847, 23.122], [7.322, 8.879, 19.937], [0.396, 7.237, 23.543], [1.411, 9.196, 17.682], [5.674, 8.833, 12.313], [-0.324, 4.774, 16.35], [9.387, 4.084, 17.841], [9.123, 4.798, 19.569], [5.238, 4.175, 17.594], [4.285, 0.743, 16.5], [8.515, 6.453, 12.694], [7.041, 6.495, 16.539], [2.334, 6.872, 13.233], [7.795, 6.015, 19.262], [2.339, 3.585, 14.951], [4.102, 3.656, 19.817], [2.379, 4.122, 17.967], [-0.0, 6.037, 19.55], [7.526, 4.14, 11.815], [9.647, 0.966, 17.636], [6.646, 10.158, 11.7], [0.278, 7.623, 18.276], [3.708, 2.884, 18.132], [0.697, 3.294, 16.201], [5.265, 0.475, 15.128], [10.284, 9.126, 14.932]]}, "run_times": ["melt and quench of 2 cells with the learned potential PET-MAD, 64 runs (167 atoms): 2,068 to 11,118 s each on 4 vCPUs (AMD EPYC, Intel Xeon).", "r²SCAN relaxation, 128 runs (167 atoms): 99 to 1,210 s each on 16 vCPUs (AMD EPYC, Intel Xeon).", "HSE06 single point, 4 runs (167 atoms): 429 to 736 s each on 16 vCPUs (AMD EPYC)."]}